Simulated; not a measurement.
{"formula": "Ba6As2PN", "space_group": "P2_1/c", "property": "spin–orbit splittings at the band edges", "method": {"name": "r²SCAN with spin–orbit coupling", "program": "dft", "known_error": "In our tests on 11 semiconductors with no atom heavier than tellurium, r²SCAN's split-off energies were typically 5% under the measured ones (in Carrier and Wei, arXiv:cond-mat/0403409), while its gaps are usually too narrow, and its spin splittings have had only one test against measurement (Sakano et al., arXiv:1205.3005)."}, "notes": ["The bands, and so the gap, were made self-consistent with spin–orbit coupling, with no atom moved.", "The crystal has an inversion, which with time reversal keeps every level twofold, so no band's spins are split."], "caution": "The crystal's structure or ground state is in some doubt; see the notes after the results.", "values": {"r²SCAN_gap_without_the_coupling_eV": 0.88, "r²SCAN_gap_with_the_coupling_eV": 0.87, "valence_top_at": "Γ", "conduction_bottom_at": "Γ", "valence_spin_splitting_meV": 0, "valence_spin_splitting_coefficient_α_eV_Å": 0, "conduction_spin_splitting_meV": 0, "conduction_spin_splitting_coefficient_α_eV_Å": 0}, "structure": {"cell": {"a": 7.675, "b": 8.227, "c": 13.433, "beta": 124.48}, "sites": [["Ba", "4e", 0.1498, 0.0526, 0.2667], ["Ba", "4e", 0.2643, 0.6768, 0.0571], ["Ba", "4e", 0.3901, 0.205, 0.0634], ["As", "4e", 0.2749, 0.0733, 0.75], ["P", "2a", 0, 0, 0], ["N", "2d", 0.5, 0, 0.5]], "relaxed_in": "r²SCAN+rVV10", "starting_structure": "a calculated one from the Alexandria database"}, "ground_state": {"method": "r²SCAN+rVV10", "program": "dft", "energy_above_hull_meV_per_atom": 54, "magnetic_order": "none"}, "notes_on_the_results": {"notes": ["Without the coupling, neither edge is a threefold level that lies clear of the other bands, so no split-off energy is given.", "The remaining notes are on the crystal's structure and ground state.", "At its size, the gap in r²SCAN+rVV10 is typically 20 to 40% too narrow, by our tests, and can be under half the real one."]}, "run_times": {"this_property": ["r²SCAN single point (20 atoms, 18 k-points): 18 s on 4 vCPUs (AMD EPYC).", "r²SCAN single point (20 atoms, 60 k-points): 20 s on 16 vCPUs (AMD EPYC).", "r²SCAN single point with band energies, 2 runs (20 atoms, 36 k-points): 9 s (bands at 5 k-points) and 27 s (bands at 91 k-points) on 16 vCPUs (AMD EPYC).", "r²SCAN+SOC single point with band energies (20 atoms, 24 k-points, with a search for the band edges over many further k-points): 43 s on 16 vCPUs (AMD EPYC).", "Together these used 28 vCPU-minutes."]}}